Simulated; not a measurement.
{"formula": "La4FeZn", "space_group": "C2/c", "property": "magnetic ordering temperature, exchange couplings and magnons", "method": {"name": "r²SCAN linear response, with a classical Monte Carlo", "program": "The DFT code and UppASD 6.0.2"}, "notes": ["These values belong to the calculated collinear order, which may well not be the real one, and another order would have others.", "The spins are turned slightly, with all the electrons free to relax, and the energy is mapped on E = −Σ J e·e over pairs of unit vectors, so a positive J favours parallel spins.", "The model leaves out anisotropy, which can hold a collinear order against a small gain.", "The Curie–Weiss temperature is much rougher than an ordering temperature, and can have the wrong sign where couplings compete.", "A coupling's neighbours are the number of such pairs that an atom of its first site has, on average.", "An element's sites are numbered as they come in the structure.", "The remaining notes are on the crystal's structure and ground state.", "r²SCAN can give a metal moments that are too large, or that the real one lacks, and can choose the wrong order."], "values": {"curie_temperature_K": null, "mean_field_temperature_K": null, "curie_weiss_temperature_K": 744, "model_keeps_the_order": false, "magnon_bandwidth_meV": null, "mean_spins_by_hirshfeld_partitioning_μB": {"Fe": 2.05}, "chief_couplings": [{"pair": "Fe–Fe", "distance_Å": 3.27, "neighbours": 2, "J_meV": 54.0}, {"pair": "Fe–Fe", "distance_Å": 6.54, "neighbours": 2, "J_meV": 24.6}, {"pair": "Fe–Fe", "distance_Å": 7.85, "neighbours": 4, "J_meV": 3.8}, {"pair": "Fe–Fe", "distance_Å": 8.02, "neighbours": 2, "J_meV": 3.9}, {"pair": "Fe–Fe", "distance_Å": 8.03, "neighbours": 2, "J_meV": 2.7}, {"pair": "Fe–Fe", "distance_Å": 9.41, "neighbours": 4, "J_meV": 1.8}]}, "structure": {"cell": {"a": 8.748, "b": 13.032, "c": 6.536, "beta": 105.96}, "sites": [["La", "8f", 0.1064, 0.1705, 0.0387], ["La", "8f", 0.2066, 0.4199, 0.4123], ["Fe", "4e", 0, 0.9996, 0.25], ["Zn", "4e", 0, 0.6266, 0.25]], "relaxed_in": "r²SCAN", "starting_structure": "a calculated one from the Alexandria database"}, "ground_state": {"method": "r²SCAN", "program": "dft", "energy_above_hull_meV_per_atom": null, "magnetic_order": "ferromagnetic"}, "notes_on_the_results": {"notes": ["In this calculation it is a metal. The moments on La1 (0.35 μB) and La2 (0.28 μB) count as induced, and not as spins. Induced moments are by Hirshfeld's partitioning. The spins of Fe are given the atoms' own moments, by Hirshfeld's partitioning, since the DFT code's figure for the moment that turns with each is much smaller, or of the other sign. The magnons depend on that choice, and are rough.", "All of one atom's couplings add up to: Fe +192 meV. The model fades them out between 12 and 24 Å, and each sum is of the faded ones, though the chief couplings are given whole.", "Cooled in UppASD, the model ends in a spiral with a period of about 42 Å, 1.9 meV per spin below this order. That gain is 2.0% of the cooled state's energy. In that state the Fe–Fe pairs at 7.85 Å that are parallel in this order have a mean cosine of +0.84, and the Fe–Fe pairs at 11.20 Å that are parallel in this order have a mean cosine of +0.08.", "In a classical Monte Carlo (UppASD) the cooled state orders at 447 K, against 751 K in mean field. Since that state isn't the collinear order that was calculated, neither of its temperatures is given as a value.", "The response is on a k-mesh of 288 points, with a smearing of 0.1 eV.", "A metal's distant couplings converge slowly. In our test on 142 metals of up to 16 atoms, by the force theorem, a k-mesh 1.5 times as fine, with the couplings faded out by 36 Å, changed the mean-field temperature by a median 1%. It changed those stiffnesses and magnon speeds that we would give as values by a median 3%, and one in ten by over 14%, and it reversed the order's stability against small turns in 9 of the metals.", "The remaining notes are on the crystal's structure and ground state.", "The energy above the hull isn't given, since it didn't pass our checks."]}, "run_times": {"this_property": ["r²SCAN single point (12 atoms, 48 k-points, spin-polarised, light settings): 29 s on 4 vCPUs (AMD EPYC).", "r²SCAN single point with exchange couplings (12 atoms, 288 k-points, spin-polarised): 30 min on 16 vCPUs (Intel Xeon).", "UppASD, classical Heisenberg Monte Carlo temperature scan with the model's ground state (2 spins and 328 couplings per cell, supercells of some thousands of spins): 8.3 min on 2 vCPUs (Intel Xeon).", "Together these used 8.2 vCPU-hours."]}}